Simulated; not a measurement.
{"step": "H2O* + O* → 2 OH*", "face": "C49-TiSi₂(021)", "about": "Part of a network of reactions for the thermal atomic layer deposition of TiSi2 on itself. The slab was cut from the crystal at rev-vdW-DF2's lattice (a = 3.537, b = 13.585, c = 3.572 Å), and is 8.6 Å thick, with its lowest 56% of atoms held and Si outermost. In rev-vdW-DF2 it had the lowest surface energy, by only 0.1%, of 34 endings of 9 low-index faces that aren't polar, each in its smallest cell, at chemical potentials midway between those of the film's equilibria with its two neighbouring solids. In rev-vdW-DF2's tests of this slab with Cl, CO and an adatom, a finer k-mesh than the energies' moved an energy of adsorption by up to 0.010 eV (0.7%), a wider cell (where the site was the same) by 0.01 eV (0.8%), and more held layers by 0.04 eV (3.3%), where the percentages are of those energies' mean size. By rev-vdW-DF2's static energies this ending would take up more Si even at the film's Si-poor limit, so a lone fragment here binds to a face that would probably be partly covered. The solid TiSi2 of a cycle's reactions is the usual form, against which this one's static energy is -0.015 eV an atom in rev-vdW-DF2. The film is taken to be this form of the crystal, though it may grow in another, or be amorphous.", "method": "Plane-wave PAW DFT in our DFT code. rev-vdW-DF2 made the structures and vibrations, from starts that learned potentials proposed, and r²SCAN+rVV10, optB88-vdW and RPBE are single points on those structures. optB88-vdW is close kin to rev-vdW-DF2, so their agreement shows little, and RPBE has no dispersion, so it binds large fragments too weakly. A star marks what is adsorbed. Each fragment is alone in its cell on a clean face, where a film that grows is crowded and rough. Energies are electronic, with no zero-point energy unless they say so. The slab is Ti30Si60, with its lowest 50 atoms held, in a cell of 1.36 nm² by 25 Å, with a dipole correction. Its k-mesh is 2×2 shifted for structures and 3×3 for energies, which are extrapolated from a Gaussian smearing of 0.2 eV. Each energy had a search for lower electronic states. rev-vdW-DF2's also tested for a magnet, and the other methods have spin only where it found one. Wavenumbers are with the slab held still, so by the reduced mass the stretch of a bond to one of its atoms is too low, by up to about half where that atom is much the lighter. Reactants and products are each at their lowest found, and apart, from runs that aren't among those timed here. Atoms count as bonded within 1.22 times the sum of their covalent radii plus 0.1 Å, and hollows of different stacking aren't told apart.", "search": "The learned potential PET-MAD began 18 scans and 40 guesses with the bonds half made, and refined the lowest, which it also tried at 24 other places. Another learned potential climbed from 32 copies of the lowest tops. DFT tried 2 of the lowest paths, and a lower one may exist. Moves between sites and conformers are taken to be faster than the step. One calculator jumped between all these structures, which is the likely cause of any warning on its trajectory's energy.", "known_errors": ["Against 15 barriers of small molecules on Ru, Rh, Ir and NiAl, derived from measurements (three are those of functionals that match molecular beams, one of them RPBE), the mean absolute error was 0.41 eV (46% of the mean size) in rev-vdW-DF2, 0.50 (55%) in r²SCAN+rVV10, 0.35 (39%) in optB88-vdW and 0.16 (18%) in RPBE. On average rev-vdW-DF2 put the 7 from the gas 0.56 eV (77%) too low, the 5 splittings on the surface 0.29 eV (31%) too low and the 3 recombinations 0.28 eV (22%) too high. In rev-vdW-DF2, 29 differences between them of over 0.2 eV (0.87 on average) were 58% off, and 86% had the right sign. So rev-vdW-DF2 missed our pass mark (0.2 eV and 25%, with differences under 50% off and 85% right in sign). RPBE met it. Trends between faces are barely tested. No measured case had a halogen, a precursor or a large ligand, or was on Mo or a silicide.", "A random 162 steps were searched again on PET-MAD alone, about three times as hard and from another seed. In rev-vdW-DF2 its top was over 0.1 eV lower (about 14% of a typical barrier) in 24, and that much higher in 11. Only 10 of the lower ones were converged saddles that lead to the products, and those were at most 0.5 eV lower.", "As a test of the program alone, VASP made r²SCAN+rVV10 single points on the same structures for 1099 steps of smaller fragments without spin. Its barriers differed from our DFT code's by a mean 0.004 eV (0.6% of their mean size), and by at most 0.03."], "outcome": "The top is a saddle that was converged on DFT's forces, with a negative curvature along its mode. DFT relaxations from its two sides gave the structures before and after it. Those could stop at 0.05 eV/Å, so either may be a shelf and no true minimum.", "top_above_the_reactants_eV": {"rev-vdW-DF2": 0.04, "r²SCAN+rVV10": -0.03, "optB88-vdW": 0.08, "RPBE": 0.19, "range": "0.22 eV, of values near zero (0.11 eV without RPBE)"}, "reaction_energy_eV": {"rev-vdW-DF2": -0.95, "r²SCAN+rVV10": -1.21, "optB88-vdW": -0.9, "RPBE": -0.91, "range": "0.31 eV, 31% of their mean size (0.31 eV without RPBE)", "signs": "agree"}, "rates": {"about": "By transition-state theory, at kT/h over the highest in free energy of the top and the two sides, with no tunnelling, diffusion or count of equivalent paths. Where two fragments meet, a constant is per site, and is to be multiplied by both coverages. The adsorbate's atoms vibrate harmonically on a rigid slab, with imaginary modes and those under 50 cm⁻¹ raised to that, which understates the entropy of what is loosely bound.", "°C": [200, 300, 400], "forward": {"rev-vdW-DF2_zero_point_change_to_the_top_eV": -0.09, "rev-vdW-DF2_prefactor_over_the_top_at_300_°C_per_s": "6.5e+11", "log10_rate_constant_per_s": {"rev-vdW-DF2": [12.3, 12.2, 12.1], "r²SCAN+rVV10": [13.0, 12.8, 12.7], "optB88-vdW": [11.9, 11.8, 11.8], "RPBE": [10.8, 10.9, 11.0], "range": [2.2, 1.9, 1.7], "range_without_RPBE": [1.1, 1.0, 0.9]}}, "backward": {"rev-vdW-DF2_zero_point_change_to_the_top_eV": -0.1, "rev-vdW-DF2_prefactor_over_the_top_at_300_°C_per_s": "6.0e+12", "log10_rate_constant_per_s": {"rev-vdW-DF2": [3.2, 4.9, 6.1], "r²SCAN+rVV10": [1.2, 3.3, 4.7], "optB88-vdW": [3.3, 5.0, 6.1], "RPBE": [2.1, 3.9, 5.3], "range": [2.1, 1.7, 1.4], "range_without_RPBE": [2.1, 1.7, 1.4]}}}, "in_rev-vdW-DF2": {"apart": {"H2O*": "O to 1 Ti", "O*": "O to 1 Si and 2 Ti", "OH*": "O to 1 Si and 1 Ti"}, "along_the_path": {"before": {"eV_against_the_top_on_the_structures_mesh": -0.02, "parting_O1–H3_Å": 1.04, "forming_H3–O4_Å": 1.59, "bonded": "O to 1 Si; O to 1 Si and 2 Ti"}, "top": {"eV_against_the_top_on_the_structures_mesh": 0.0, "parting_O1–H3_Å": 1.13, "forming_H3–O4_Å": 1.36, "bonded": "O to 1 Si; O to 1 Si and 2 Ti"}, "after": {"eV_against_the_top_on_the_structures_mesh": -0.62, "parting_O1–H3_Å": 2.4, "forming_H3–O4_Å": 0.98, "bonded": "O to 1 Si and 1 Ti; O to 1 Si and 2 Ti"}}, "at_the_top": {"bonds_to_the_slab_Å": {"O1–Si(s)": [1.9], "O4–Si(s)": [1.73], "O4–Ti(s)": [2.21, 2.24]}, "own_bonds_Å": {"O1–H2": 0.98, "O1–H3": 1.13}, "bader_charge_e": -1.54, "bader_charges_e": {"O1": -1.31, "H2": 0.59, "H3": 0.63, "O4": -1.46}, "work_function_eV": {"clean": 4.95, "with_it": 4.58}, "d_band_centre_of_the_bonded_atoms_when_clean_eV": 1.01, "largest_move_of_a_slab_atom_Å": 0.31, "wavenumbers_cm-1": "315i 108 228 295 375 428 508 797 1024 1324 1523 3543", "structure_Å": "O1 0.00 0.00 1.07; H2 0.80 -0.35 1.51; H3 0.06 1.12 0.94; O4 0.19 2.35 0.38; Si(s) -0.52 -0.94 -0.49; Ti(s) 1.27 1.17 -1.15; Ti(s) -1.30 3.31 -0.99; Si(s) 1.28 3.67 0.12"}}, "notes": ["In r²SCAN+rVV10 the top lies below the reactants or the products, so the barrier is only the rise to the higher of those."], "run_times": ["a search for a fragment's poses with the learned potential PET-MAD (93 atoms): 160 s on 16 vCPUs (AMD EPYC).", "a search for a step's saddles with the learned potential PET-MAD (94 atoms): 1,339 s on 16 vCPUs (Intel Xeon).", "rev-vdW-DF2 search for a saddle and its ends in our DFT code, with the learned potential PET-MAD choosing the steps (94 atoms): 621 s on 16 vCPUs (AMD EPYC).", "rev-vdW-DF2 relaxation of a slab in our DFT code (90 atoms): 52 s on 16 vCPUs (Intel Xeon).", "rev-vdW-DF2 single point on a slab in our DFT code, with a search for lower electronic states, 3 runs (90 to 94 atoms): 31 to 283 s each on 16 vCPUs (AMD EPYC, Intel Xeon).", "r²SCAN+rVV10 single point on a slab in our DFT code, with a search for lower electronic states, 2 runs (90 to 94 atoms): 119 to 238 s each on 16 vCPUs (AMD EPYC).", "optB88-vdW single point on a slab in our DFT code, with a search for lower electronic states, 2 runs (90 to 94 atoms): 33 to 108 s each on 16 vCPUs (AMD EPYC, Intel Xeon).", "RPBE single point on a slab in our DFT code, with a search for lower electronic states, 2 runs (90 to 94 atoms): 44 to 87 s each on 16 vCPUs (AMD EPYC, Intel Xeon).", "searches for saddles and their ends with a learned potential, and not DFT (94 atoms): 25 s on one shared H100.", "rev-vdW-DF2 force constants of an adsorbate by finite differences in our DFT code (94 atoms): 335 s on 16 vCPUs (AMD EPYC)."]}